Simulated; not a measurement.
{"formula": "(O2)RhF5", "space_group": "C2/m", "property": "orbital make-up of the electronic states", "method": {"name": "r²SCAN+rVV10, with Löwdin's projections of the states", "program": "our DFT code", "known_error": "In our tests on 61 crystals, our DFT code and VASP agreed within 0.05 eV on a centre and 1 point on a share nine times in ten, but another choice of orbitals often changes a share by 10 to 60% of itself, and typically moves a centre by 0.1 eV, or by 0.3 for an early metal's d and 0.7 for a metal's p."}, "notes": ["Our DFT code projects the states on free atoms' orbitals, made orthogonal by Löwdin's method, and our own script averages over energy, so counts and shares are approximate.", "A shell's centre is the mean energy of the middle 80% of its filled states, over all its element's atoms, and its marks are the means around their 10% and 90% points. Its count includes its share of the bonds, so a formally empty shell has one too.", "What a shell has below the lowest energy that is counted, as in the 2s bands of N, O and F, is left out, so its count can be short.", "Energies are from the Fermi level, and states are counted down to −12 eV. A shell may have gaps between its marks, so its centre is a mean and needn't be a level. Weight in a distant band can pull a mark far out, and the centre too.", "Densities of states are of both spins, and are converged to about 5%, except beside narrow peaks and in dips. Those at the Fermi level are averaged over about 0.1 eV, so beside a steep edge they take in its tail.", "The rest of the states lies in shells that aren't named, such as most elements' outer s, or in no orbital, as between the atoms. Most metals' empty p shells aren't projected on, so their neighbours' counts and shares take in part of that weight.", "The remaining notes are on the crystal's structure and ground state.", "r²SCAN+rVV10 can give a metal moments that are too large, or that the real one lacks, and can choose the wrong order."], "caution": "The crystal's structure or ground state is in some doubt; see the notes after the results.", "structure": {"cell": {"a": 8.87, "b": 3.891, "c": 6.815, "beta": 113.94}, "sites": [["Rh", "2a", 0, 0, 0], ["O", "4h", 0, 0.3498, 0.5], ["F", "2b", 0, 0.5, 0], ["F", "4i", 0.1453, 0, 0.8664], ["F", "4i", 0.1719, 0, 0.2707]], "relaxed_in": "r²SCAN+rVV10", "starting_structure": "a calculated one from the Alexandria database"}, "values": {"filled_shells": {"Rh 4d": {"electrons_per_atom": 6.5, "centre_eV": -4.23, "lower_mark_eV": -6.9, "upper_mark_eV": -0.5}, "O 2p": {"electrons_per_atom": 3.5, "centre_eV": -5.79, "lower_mark_eV": -8.1, "upper_mark_eV": -0.3}, "F 2p": {"electrons_per_atom": 5.5, "centre_eV": -3.53, "lower_mark_eV": -6.3, "upper_mark_eV": -1.6}}, "states_at_the_fermi_level_per_eV_per_atom": 0.74, "mean_states_per_eV_per_atom_in_ranges_from_the_fermi_level": {"−1.5 to 0 eV": 0.5, "−0.3 to 0 eV": 0.62, "0 to 0.3 eV": 0.46, "0 to 1.5 eV": 0.22}, "shares_at_the_fermi_level_percent": {"Rh 4d": 34, "O 2p": 33, "F 2p": 31, "the rest": 1}, "states_at_the_fermi_level_per_eV_per_atom_of_its_element": {"Rh 4d": 2.0, "O 2p": 0.99, "F 2p": 0.37}}, "ground_state": {"method": "r²SCAN+rVV10", "program": "our DFT code", "energy_above_hull_meV_per_atom": 49, "magnetic_order": "ferrimagnetic"}, "notes_on_the_results": {"notes": ["Unaveraged, the density of states per eV and atom is under 0.002, as in a gap or a very light band, from about −1.68 to −1.28 eV.", "The remaining notes are on the crystal's structure and ground state.", "The crystal's relaxation began in space group Immm with 8 atoms in the primitive cell, and didn't keep that symmetry.", "The crystal's O₂ or O₃ groups have unpaired electrons, which r²SCAN+rVV10 spreads into a band. The superoxides of K, Rb and Cs are really insulators (Kováčik et al., 2012, arXiv:1206.1423), and this crystal may well be one too.", "The ground state leaves out spin–orbit coupling, which is strong on Rh, and can change or remove the moments, and with them the order and any gap.", "A small strain that breaks the crystal's symmetry lowers its energy slightly, so it's probably unstable against that strain. These values are for it with its symmetry kept."]}, "run_times": {"this_property": ["Our DFT code, r²SCAN+rVV10 single point with density of states (8 atoms, 11×11×11 k-mesh, 20×20×20 k-mesh for the density of states, spin-polarised): 8.4 min on 16 vCPUs (Intel Xeon)."]}}